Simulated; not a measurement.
{"material": "amorphous SiO₂/largely crystalline HfO₂ with an oxide layer of 50% Nb and 50% Zr", "family": "dipole layers between amorphous silica and largely crystalline hafnia", "design": {"dopant": "Nb", "codopant": "Zr", "share": 50}, "added_cations_1e14_per_cm2": {"Nb": 3.63, "Zr": 3.63}, "method": "Learned potentials made this structure. NEP89 quenched the two films, and PET-MAD relaxed them, and then, with every mass set to 25 u, melted the middle of the stack at 5000 K, held it at 3200 K for 4.5 ps, cooled it to 1400 K in 9 ps and then to 100 K, and relaxed it. r²SCAN at 500 eV (PAW, Γ point, dipole correction) then relaxed it for up to 12 steps, towards 0.12 eV/Å. Atoms tagged 0 stayed where the potentials put them, and those tagged 2 moved as one body. The undoped stacks' and crystalline oxides' values were calculated beforehand in the DFT code, with the same PAW files. A threshold shift is the vacuum step of a blank, which is the same stack with a layer of HfO₂, less this stack's.", "check_against_measurements": "This method missed its check: for six elements, differences between mean shifts were 0.32 V off, where 0.25 was allowed and predicting no change gives 0.44. That supports a large change's direction, and not its size. The other quantities are unchecked. No measured shift was compared for Nb. No measured shift was compared for Zr.", "limits": "There is no silicon channel, gate metal or fixed charge, and the layer was put at the interface by hand. The potentials have no explicit long-range electrostatics. PET-MAD's energies favour large dipoles more than r²SCAN's do, so it probably exaggerates differences between layers. The slab's free faces can set its gap. The melt's height is fixed by an assumed volume for each oxide, which the added thickness mostly repeats.", "note": "This is one small glass. Its step scatters from glass to glass by 0.6 to 1.2 V, depending on the layer, so only the mean of many is a prediction. A state's shares are as the DFT code divides it among the atoms, and another division would give other shares.", "zero_of_the_shifts": "The blank only adds HfO₂ to HfO₂, which should shift nothing, yet its vacuum step lies 0.26 ± 0.05 V from that of the stack with no layer, for an unknown cause. So the zero of these shifts is unsure by about that much, and those from the blank were mostly more negative than the measured ones. This layer's mean shift is negative from the blank and positive from the stack with no layer, so the calculation doesn't show which way it moves a threshold.", "threshold_shift_of_all_cells_V": {"mean": -0.132, "standard_error": 0.067, "cells": 126, "mean_from_the_stack_with_no_layer": 0.133}, "left_out_of_the_mean_because": "the gap was under 0.2 eV", "r2SCAN": {"vacuum_step_hafnia_less_silica_eV": -3.585, "slab_gap_eV": 0.043, "highest_filled_state_shares": {"O": 0.93, "Si": 0.07, "Hf": 0.0, "Zr": 0.0, "Nb": 0.0}, "lowest_empty_state_shares": {"O": 0.33, "Si": 0.01, "Hf": 0.04, "Zr": 0.02, "Nb": 0.61}, "threshold_shift_V": 2.157, "largest_force_left_eV_per_angstrom": 0.05, "dopants": {"Nb": {"effective_coordination_number": 4.39, "oxygen_bond_angstrom": 1.886, "share_of_its_oxygens_on_Si": 0.18, "share_of_its_oxygens_on_Hf": 0.53}, "Zr": {"effective_coordination_number": 5.55, "oxygen_bond_angstrom": 2.109, "share_of_its_oxygens_on_Si": 0.16, "share_of_its_oxygens_on_Hf": 0.76}}, "Si_O_Si_bridges": 43, "oxygens_on_one_Si": 10, "O_O_bonds": 0}, "structure_from_the_learned_potentials": {"cell_angstrom": [10.5, 10.5, 29.0], "elements": "O Si Si Si O O O Si O O O Si Si O Si O Si Si Si O Si O O Si O O O Si Si O O O O O Si O O Si O O Si O O O O Si O O Si O O O O Si O Si O O O Si Si O O Si O O O O O O O O O O O O O O O Hf O O O Hf O O O Hf O O Hf O Hf O O O O Hf O O O Hf O O Hf O O Hf Hf Hf O O O Hf O Hf O O O O O Hf Hf Hf Hf O O O Hf Hf O O Hf O O O Hf Hf Hf O Hf O O O Zr O O Nb O O Nb O Zr O O Zr Zr O O O Nb O Nb O O O O O O O", "tags": "00111100000110111001000110100110001110100111110011010100111110001101111012212111111212121221211121122221122121122121221212122111122212221121222111111111111111111111111111", "positions_angstrom": [[3.377, 3.662, 5.743], [4.443, 4.417, 6.727], [6.98, 6.37, 8.975], [2.033, 1.926, 10.586], [4.194, 5.483, 15.071], [10.426, 5.086, 11.936], [4.053, 10.207, 8.191], [3.452, 9.07, 7.188], [10.32, 10.194, 5.556], [0.429, 7.787, 6.84], [9.6, 4.135, 7.054], [0.331, 6.562, 15.703], [5.664, 0.214, 8.131], [0.727, 4.237, 5.099], [3.822, 4.524, 13.782], [6.546, 10.372, 6.873], [0.744, 7.929, 11.178], [1.226, 7.245, 8.188], [0.24, 4.218, 8.173], [7.841, 3.545, 17.68], [5.361, 7.169, 6.671], [0.87, 9.965, 8.011], [9.397, 2.346, 5.066], [8.218, 7.712, 11.436], [0.759, 1.226, 9.9], [4.699, 8.564, 6.284], [7.509, 1.284, 11.302], [9.644, 3.925, 5.467], [10.428, 0.563, 8.686], [1.725, 6.944, 12.011], [9.07, 0.04, 9.455], [4.219, 6.012, 6.604], [7.773, 5.666, 7.698], [6.551, 6.678, 5.679], [10.458, 3.727, 11.091], [5.1, 3.195, 10.618], [9.978, 3.857, 9.556], [0.819, 9.331, 6.511], [3.896, 3.024, 14.367], [2.749, 7.837, 8.026], [1.814, 3.294, 5.946], [8.03, 7.178, 9.913], [1.265, 9.406, 11.607], [5.555, 1.836, 8.362], [3.18, 3.839, 17.642], [1.058, 5.746, 12.878], [6.019, 4.172, 6.334], [0.948, 5.666, 8.284], [7.71, 10.462, 10.368], [6.39, 10.183, 9.517], [9.992, 1.498, 7.433], [9.791, 7.747, 11.791], [1.41, 1.772, 5.535], [4.538, 2.736, 9.181], [2.364, 9.515, 6.06], [7.235, 5.285, 6.189], [8.753, 8.571, 14.54], [1.543, 3.406, 10.988], [0.7, 7.8, 9.608], [7.99, 2.436, 12.308], [5.843, 4.418, 11.338], [4.112, 3.984, 8.251], [5.928, 7.349, 8.199], [10.37, 1.303, 5.852], [6.223, 5.436, 10.115], [9.563, 2.681, 11.939], [1.483, 3.366, 7.544], [7.788, 9.274, 11.49], [3.241, 1.866, 9.586], [7.18, 3.825, 12.079], [4.827, 4.901, 12.537], [8.346, 4.826, 5.072], [2.648, 9.728, 14.266], [3.498, 5.388, 22.117], [10.497, 0.137, 22.114], [9.379, 3.663, 15.389], [6.997, 7.915, 21.927], [6.973, 1.092, 18.542], [5.41, 3.917, 19.558], [3.604, 7.839, 19.675], [5.201, 6.806, 20.366], [1.685, 1.486, 20.296], [3.505, 9.862, 19.735], [10.498, 3.914, 23.503], [0.16, 9.673, 19.055], [8.746, 2.62, 23.874], [8.706, 6.63, 20.219], [1.747, 1.25, 22.396], [2.028, 0.248, 16.67], [5.247, 7.872, 23.882], [3.498, 3.912, 23.499], [7.801, 1.986, 13.9], [5.249, 1.25, 22.397], [7.552, 9.823, 16.689], [1.798, 6.964, 20.178], [1.843, 4.093, 19.893], [3.496, 2.661, 21.913], [8.844, 0.254, 18.402], [5.233, 1.51, 20.318], [1.751, 5.06, 23.933], [3.497, 0.134, 22.111], [8.748, 6.506, 22.414], [1.747, 2.62, 23.867], [8.893, 1.428, 20.16], [1.918, 5.397, 18.248], [8.748, 10.317, 23.93], [10.498, 5.39, 22.121], [6.918, 7.613, 19.678], [10.497, 9.17, 23.509], [1.876, 0.159, 18.727], [6.406, 10.141, 14.344], [5.248, 2.619, 23.869], [10.49, 2.665, 21.916], [8.035, 6.722, 14.552], [5.248, 5.059, 23.932], [10.333, 7.873, 19.823], [10.489, 7.917, 21.928], [8.745, 7.874, 23.889], [0.095, 6.264, 14.11], [6.996, 2.663, 21.914], [0.107, 4.013, 17.944], [8.747, 1.253, 22.399], [7.067, 2.824, 19.693], [5.25, 6.502, 22.41], [6.999, 3.912, 23.502], [5.553, 8.756, 18.635], [1.534, 2.559, 15.659], [0.05, 6.496, 18.434], [5.114, 0.237, 18.728], [3.498, 9.168, 23.506], [7.0, 5.388, 22.119], [1.749, 10.315, 23.928], [0.088, 2.88, 19.833], [5.246, 10.315, 23.928], [1.745, 7.874, 23.881], [8.749, 5.061, 23.934], [7.323, 3.227, 15.711], [3.66, 3.038, 19.76], [6.998, 9.168, 23.508], [3.742, 6.379, 18.144], [1.748, 6.503, 22.411], [6.998, 0.135, 22.114], [3.495, 7.913, 21.925], [9.133, 1.141, 16.342], [8.502, 10.484, 14.698], [4.671, 0.124, 16.664], [1.496, 5.672, 16.312], [5.928, 9.38, 15.892], [5.588, 2.655, 16.42], [2.367, 1.308, 12.075], [1.494, 0.002, 13.064], [6.977, 6.294, 18.131], [8.794, 5.327, 18.283], [2.268, 4.846, 13.401], [8.812, 4.016, 19.926], [5.172, 6.194, 16.547], [3.631, 2.364, 16.28], [4.193, 8.107, 16.043], [10.352, 0.363, 13.808], [0.858, 8.124, 15.767], [10.456, 2.686, 16.479], [6.877, 5.085, 15.37], [2.477, 8.994, 16.165], [2.345, 8.602, 18.023], [0.151, 1.536, 18.245], [7.561, 6.818, 12.624], [8.361, 9.005, 19.312], [9.299, 6.315, 16.228], [3.525, 1.536, 18.375], [6.477, 7.502, 15.599]]}, "structure_after_r2SCAN": {"cell_angstrom": [10.5, 10.5, 29.0], "elements": "O Si Si Si O O O Si O O O Si Si O Si O Si Si Si O Si O O Si O O O Si Si O O O O O Si O O Si O O Si O O O O Si O O Si O O O O Si O Si O O O Si Si O O Si O O O O O O O O O O O O O O O Hf O O O Hf O O O Hf O O Hf O Hf O O O O Hf O O O Hf O O Hf O O Hf Hf Hf O O O Hf O Hf O O O O O Hf Hf Hf Hf O O O Hf Hf O O Hf O O O Hf Hf Hf O Hf O O O Zr O O Nb O O Nb O Zr O O Zr Zr O O O Nb O Nb O O O O O O O", "tags": "00111100000110111001000110100110001110100111110011010100111110001101111012212111111212121221211121122221122121122121221212122111122212221121222111111111111111111111111111", "positions_angstrom": [[3.377, 3.662, 5.743], [4.443, 4.417, 6.727], [7.037, 6.425, 8.933], [2.102, 2.01, 10.446], [4.539, 5.674, 14.881], [10.6, 5.154, 11.958], [4.053, 10.207, 8.191], [3.452, 9.07, 7.188], [10.32, 10.194, 5.556], [0.429, 7.787, 6.84], [9.6, 4.135, 7.054], [0.729, 6.87, 15.589], [5.71, 0.168, 8.121], [0.727, 4.237, 5.099], [4.08, 4.68, 13.647], [6.681, 10.15, 7.043], [0.854, 8.017, 11.114], [1.226, 7.245, 8.188], [0.24, 4.218, 8.173], [8.326, 3.815, 17.555], [5.361, 7.169, 6.671], [0.87, 9.965, 8.011], [9.397, 2.346, 5.066], [8.342, 7.766, 11.36], [0.8, 1.276, 9.865], [4.699, 8.564, 6.284], [7.687, 1.291, 11.414], [9.644, 3.925, 5.467], [10.428, 0.563, 8.686], [1.898, 7.02, 11.856], [9.092, 0.061, 9.489], [4.219, 6.012, 6.604], [7.773, 5.666, 7.698], [6.551, 6.678, 5.679], [10.577, 3.821, 11.062], [5.302, 3.142, 10.501], [9.976, 3.92, 9.575], [0.819, 9.331, 6.511], [4.265, 3.188, 14.229], [2.749, 7.837, 8.026], [1.814, 3.294, 5.946], [8.123, 7.22, 9.856], [1.421, 9.482, 11.527], [5.579, 1.825, 8.173], [3.616, 4.111, 17.473], [1.293, 5.85, 12.787], [6.019, 4.172, 6.334], [0.948, 5.666, 8.284], [7.723, 10.514, 10.388], [6.319, 10.383, 9.662], [9.992, 1.498, 7.433], [9.913, 7.85, 11.765], [1.41, 1.772, 5.535], [4.64, 2.71, 9.083], [2.364, 9.515, 6.06], [7.235, 5.285, 6.189], [9.112, 8.752, 14.392], [1.65, 3.508, 10.835], [0.672, 7.839, 9.571], [8.164, 2.524, 12.289], [5.986, 4.406, 11.209], [4.112, 3.984, 8.251], [5.928, 7.349, 8.199], [10.37, 1.303, 5.852], [6.342, 5.46, 10.056], [9.734, 2.772, 11.948], [1.483, 3.366, 7.544], [7.824, 9.282, 11.455], [3.334, 1.866, 9.508], [7.309, 3.868, 12.022], [4.972, 4.999, 12.339], [8.346, 4.826, 5.072], [3.058, 9.911, 14.093], [4.031, 5.736, 21.927], [11.03, 0.485, 21.924], [9.753, 3.922, 15.227], [7.529, 8.264, 21.737], [7.502, 1.374, 18.38], [5.904, 4.222, 19.383], [4.11, 8.155, 19.478], [5.716, 7.14, 20.184], [2.228, 1.821, 20.109], [4.029, 10.168, 19.541], [11.03, 4.262, 23.313], [0.678, 10.022, 18.956], [9.279, 2.969, 23.684], [9.226, 6.95, 20.048], [2.28, 1.599, 22.207], [2.552, 0.549, 16.484], [5.779, 8.221, 23.692], [4.031, 4.261, 23.31], [8.072, 2.161, 13.914], [5.782, 1.598, 22.207], [7.978, 10.069, 16.498], [2.316, 7.293, 20.02], [2.332, 4.425, 19.733], [4.029, 3.01, 21.724], [9.368, 0.555, 18.256], [5.755, 1.82, 20.127], [2.284, 5.409, 23.744], [4.03, 0.483, 21.921], [9.28, 6.854, 22.224], [2.279, 2.968, 23.678], [9.411, 1.742, 19.992], [2.41, 5.693, 18.056], [9.28, 10.665, 23.741], [11.031, 5.738, 21.931], [7.426, 7.91, 19.459], [11.029, 9.518, 23.32], [2.395, 0.46, 18.538], [6.794, 10.276, 14.172], [5.78, 2.967, 23.679], [11.023, 3.014, 21.726], [8.456, 6.896, 14.418], [5.781, 5.408, 23.742], [10.847, 8.194, 19.635], [11.021, 8.265, 21.738], [9.277, 8.222, 23.699], [0.408, 6.503, 14.022], [7.529, 3.012, 21.724], [0.581, 4.312, 17.766], [9.28, 1.602, 22.21], [7.569, 3.133, 19.501], [5.782, 6.85, 22.22], [7.532, 4.261, 23.312], [6.07, 9.069, 18.435], [1.951, 2.856, 15.519], [0.564, 6.802, 18.276], [5.632, 0.55, 18.514], [4.03, 9.517, 23.316], [7.532, 5.737, 21.929], [2.281, 10.664, 23.738], [0.601, 3.203, 19.646], [5.779, 10.664, 23.739], [2.277, 8.222, 23.691], [9.282, 5.41, 23.745], [7.705, 3.448, 15.617], [4.148, 3.348, 19.567], [7.53, 9.516, 23.318], [4.227, 6.659, 17.972], [2.28, 6.851, 22.221], [7.531, 0.484, 21.924], [4.028, 8.262, 21.736], [9.599, 1.382, 16.225], [8.884, 10.67, 14.6], [5.126, 0.374, 16.489], [1.946, 6.009, 16.139], [6.337, 9.566, 15.733], [5.975, 2.923, 16.363], [2.52, 1.468, 11.957], [1.796, 0.103, 12.931], [7.478, 6.556, 17.992], [9.295, 5.633, 18.142], [2.501, 4.967, 13.341], [9.322, 4.324, 19.783], [5.574, 6.374, 16.33], [4.029, 2.552, 16.119], [4.598, 8.325, 15.863], [10.735, 0.552, 13.779], [1.224, 8.439, 15.634], [10.869, 2.97, 16.306], [7.249, 5.293, 15.27], [2.916, 9.245, 15.974], [2.793, 8.897, 17.867], [0.664, 1.849, 18.072], [7.76, 6.859, 12.582], [8.908, 9.268, 19.079], [9.722, 6.577, 16.161], [4.029, 1.831, 18.214], [6.901, 7.693, 15.489]]}, "run_times": ["melt and quench of 2 cells with the learned potential PET-MAD, 64 runs (170 atoms): 2,002 to 7,638 s each on 4 vCPUs (AMD EPYC, Intel Xeon).", "r²SCAN relaxation, 128 runs (170 atoms): 120 to 1,322 s each on 16 vCPUs (AMD EPYC, Intel Xeon).", "HSE06 single point, 4 runs (170 atoms): 693 to 792 s each on 16 vCPUs (AMD EPYC)."]}